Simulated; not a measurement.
{"material": "amorphous Mg₀.₅Si₀.₅O₀.₉₁N₀.₃₉ on 4H-SiC", "family": "amorphous insulators on GaN and silicon carbide", "design": {"channel": "4H-SiC", "host": "Si", "guest": "Mg", "share": 0.5, "nitrogen": 0.3}, "what": "one periodic stack of amorphous Mg₀.₅Si₀.₅O₀.₉₁N₀.₃₉ and 4H-SiC(0001), with two interfaces", "formula": "Mg26C120H24N24O54Si146", "method": "Quenched from the melt with the learned potential PET-MAD, and partly relaxed in r²SCAN with the channel's inner planes held. The barriers use this stack's line-up, HSE06 edges for the channel, and dielectric-dependent PBE0 edges for the vibrating glass. The channel is two mirrored halves, whose backs are capped with hydrogen and face each other across a gap.", "check_against_measurements": {"summary": "Barriers for holes were compared with 18 photoemission values from three groups, mostly of simple oxides on GaN. A change of insulator within one group's values was 0.63 eV off, against 1.03 eV for predicting no change, but among the metal oxides alone it was hardly better than predicting no change. Barriers for electrons failed the same check (1.6 eV off, no better than no change), and oxynitrides, the interface's own dipole and the other properties are unchecked.", "properties": {"barrier for holes": {"bar": "missed, with an error in a change of 0.63 eV, where 0.5 was allowed and predicting no change gives 1.03", "least_change_taken_as_resolved": "0.65 eV"}}, "failed": {"barrier for electrons": "an error in a change of 1.63 eV, against a bar of 0.50 and 1.60 for predicting no change"}}, "known_limit": "Against 12 measured cases on GaN and SiC, ten of this method's conduction edges were within about 0.8 eV, as often high as low. MgO's was about 3 eV too low, and that of an oxide of Al and Ti 1.5 eV too high. So a change in the barrier for electrons between insulators was no better than predicting none.", "caveats": ["By our own rule, a cell is partly crystallised if its cations' strongest Bragg peak is over half a perfect crystal's. Glassy ones have 0.15 to 0.4 of it, and some lie between.", "The hybrid's gaps of these glasses can miss those of real films by about 2 eV either way. Silica's is 9.9 eV against a measured 8.9 (Afanas'ev and Stesmans, 2000), and MgO's barriers on GaN are 2.3 eV for holes and 0.1 for electrons, against a measured 1.2 and 2.8 (Supardan and colleagues, 2019)."], "why_null": "On GaN, this method put the conduction edge about 3 eV too low for MgO, and 1.5 eV too high for an oxide of Al and Ti, so it gives no barrier for electrons for insulators like those.", "against_photoemission": "This very pair wasn't compared. In the check's SiO₂ on 4H-SiC, the insulator's conduction edge over the channel's valence edge is 0.13 eV above one group's measured value, and the barrier for holes is 0.88 eV above one group's measured value. Nitrogen moves the valence edge, and this design may miss by another amount.", "quench_ps": 13.8, "partly_crystallised": false, "strongest_bragg_peak_of_the_cations": 0.259, "barriers_ev": {"electrons": null, "holes": 0.919}, "r2scan_gap_at_one_k_point_ev": 0.39, "largest_force_left_ev_angstrom": 0.087, "structure_from_learned_potential": {"lattice_angstrom": [[9.228, 5.328, 0.0], [-9.228, 5.328, 0.0], [0.0, 0.0, 46.472]], "sites_fractional": [["Si", 0.0021, 0.5006, 0.5883], ["Si", 0.1699, 0.8357, 0.5919], ["Si", 0.0025, 0.0007, 0.5918], ["Si", 0.163, 0.3313, 0.5879], ["Si", 0.334, 0.6704, 0.5857], ["Si", 0.3367, 0.1693, 0.5927], ["Si", 0.5077, 0.5105, 0.5897], ["Si", 0.6697, 0.8376, 0.587], ["Si", 0.5015, 0.0066, 0.5922], ["Si", 0.6704, 0.3362, 0.5912], ["Si", 0.8359, 0.6705, 0.5905], ["Si", 0.8315, 0.1675, 0.589], ["C", 0.1671, 0.6677, 0.5759], ["C", 0.3357, 0.0027, 0.5771], ["C", 0.1695, 0.1687, 0.5766], ["C", 0.335, 0.5019, 0.5774], ["C", 0.5007, 0.8381, 0.5767], ["C", 0.5039, 0.3401, 0.5777], ["C", 0.6694, 0.6708, 0.5748], ["C", 0.8354, 0.0033, 0.5757], ["C", 0.666, 0.1686, 0.5764], ["C", 0.8362, 0.5025, 0.5769], ["C", 0.003, 0.8346, 0.5765], ["C", 0.999, 0.3341, 0.5748], ["Si", 0.1663, 0.6671, 0.535], ["Si", 0.3336, 0.001, 0.5365], ["Si", 0.167, 0.166, 0.536], ["Si", 0.3338, 0.4997, 0.5352], ["Si", 0.4999, 0.8349, 0.5352], ["Si", 0.5006, 0.3342, 0.5364], ["Si", 0.6677, 0.667, 0.5349], ["Si", 0.8344, 0.0007, 0.5354], ["Si", 0.6658, 0.1669, 0.5359], ["Si", 0.8336, 0.5003, 0.5358], ["Si", 0.0009, 0.8341, 0.5362], ["Si", 0.999, 0.3327, 0.5348], ["C", 0.1667, 0.5, 0.5221], ["C", 0.3333, 0.8333, 0.5221], ["C", 0.1667, 1.0, 0.5221], ["C", 0.3333, 0.3333, 0.5221], ["C", 0.5, 0.6667, 0.5221], ["C", 0.5, 0.1667, 0.5221], ["C", 0.6667, 0.5, 0.5221], ["C", 0.8333, 0.8333, 0.5221], ["C", 0.6667, 1.0, 0.5221], ["C", 0.8333, 0.3333, 0.5221], ["C", 0.0, 0.6667, 0.5221], ["C", 0.0, 0.1667, 0.5221], ["Si", 0.1667, 0.5, 0.4813], ["Si", 0.3333, 0.8333, 0.4813], ["Si", 0.1667, 1.0, 0.4813], ["Si", 0.3333, 0.3333, 0.4813], ["Si", 0.5, 0.6667, 0.4813], ["Si", 0.5, 0.1667, 0.4813], ["Si", 0.6667, 0.5, 0.4813], ["Si", 0.8333, 0.8333, 0.4813], ["Si", 0.6667, 1.0, 0.4813], ["Si", 0.8333, 0.3333, 0.4813], ["Si", 0.0, 0.6667, 0.4813], ["Si", 0.0, 0.1667, 0.4813], ["C", 0.1667, 0.6667, 0.4678], ["C", 0.3333, 0.0, 0.4678], ["C", 0.1667, 0.1667, 0.4678], ["C", 0.3333, 0.5, 0.4678], ["C", 0.5, 0.8333, 0.4678], ["C", 0.5, 0.3333, 0.4678], ["C", 0.6667, 0.6667, 0.4678], ["C", 0.8333, 0.0, 0.4678], ["C", 0.6667, 0.1667, 0.4678], ["C", 0.8333, 0.5, 0.4678], ["C", 0.0, 0.8333, 0.4678], ["C", 0.0, 0.3333, 0.4678], ["Si", 0.1667, 0.6667, 0.4271], ["Si", 0.3333, 0.0, 0.4271], ["Si", 0.1667, 0.1667, 0.4271], ["Si", 0.3333, 0.5, 0.4271], ["Si", 0.5, 0.8333, 0.4271], ["Si", 0.5, 0.3333, 0.4271], ["Si", 0.6667, 0.6667, 0.4271], ["Si", 0.8333, 0.0, 0.4271], ["Si", 0.6667, 0.1667, 0.4271], ["Si", 0.8333, 0.5, 0.4271], ["Si", 0.0, 0.8333, 0.4271], ["Si", 0.0, 0.3333, 0.4271], ["C", 1.0, 0.5, 0.4137], ["C", 0.1667, 0.8333, 0.4137], ["C", 0.0, 0.0, 0.4137], ["C", 0.1667, 0.3333, 0.4137], ["C", 0.3333, 0.6667, 0.4137], ["C", 0.3333, 0.1667, 0.4137], ["C", 0.5, 0.5, 0.4137], ["C", 0.6667, 0.8333, 0.4137], ["C", 0.5, 1.0, 0.4137], ["C", 0.6667, 0.3333, 0.4137], ["C", 0.8333, 0.6667, 0.4137], ["C", 0.8333, 0.1667, 0.4137], ["Si", 1.0, 0.5, 0.373], ["Si", 0.1667, 0.8333, 0.373], ["Si", 0.0, 0.0, 0.373], ["Si", 0.1667, 0.3333, 0.373], ["Si", 0.3333, 0.6667, 0.373], ["Si", 0.3333, 0.1667, 0.373], ["Si", 0.5, 0.5, 0.373], ["Si", 0.6667, 0.8333, 0.373], ["Si", 0.5, 1.0, 0.373], ["Si", 0.6667, 0.3333, 0.373], ["Si", 0.8333, 0.6667, 0.373], ["Si", 0.8333, 0.1667, 0.373], ["C", 0.1667, 0.6667, 0.3594], ["C", 0.3333, 0.0, 0.3594], ["C", 0.1667, 0.1667, 0.3594], ["C", 0.3333, 0.5, 0.3594], ["C", 0.5, 0.8333, 0.3594], ["C", 0.5, 0.3333, 0.3594], ["C", 0.6667, 0.6667, 0.3594], ["C", 0.8333, 0.0, 0.3594], ["C", 0.6667, 0.1667, 0.3594], ["C", 0.8333, 0.5, 0.3594], ["C", 0.0, 0.8333, 0.3594], ["C", 0.0, 0.3333, 0.3594], ["H", 0.1667, 0.6667, 0.3364], ["H", 0.3333, 0.0, 0.3364], ["H", 0.1667, 0.1667, 0.3364], ["H", 0.3333, 0.5, 0.3364], ["H", 0.5, 0.8333, 0.3364], ["H", 0.5, 0.3333, 0.3364], ["H", 0.6667, 0.6667, 0.3364], ["H", 0.8333, 0.0, 0.3364], ["H", 0.6667, 0.1667, 0.3364], ["H", 0.8333, 0.5, 0.3364], ["H", 0.0, 0.8333, 0.3364], ["H", 0.0, 0.3333, 0.3364], ["Si", 0.0024, 0.5049, 0.9984], ["Si", 0.1632, 0.8372, 0.0015], ["Si", 0.997, 0.0047, 0.9987], ["Si", 0.169, 0.3409, 0.9991], ["Si", 0.3312, 0.6751, 0.0022], ["Si", 0.3323, 0.17, 0.9992], ["Si", 0.5044, 0.5087, 0.9983], ["Si", 0.6658, 0.8331, 0.002], ["Si", 0.4981, 0.0044, 0.0028], ["Si", 0.6665, 0.3344, 0.9989], ["Si", 0.839, 0.6691, 0.9999], ["Si", 0.8344, 0.1724, 0.9994], ["C", 0.1638, 0.6698, 0.0148], ["C", 0.3309, 0.0041, 0.0145], ["C", 0.1659, 0.1709, 0.0124], ["C", 0.3363, 0.5072, 0.0125], ["C", 0.5006, 0.8374, 0.0145], ["C", 0.5, 0.3382, 0.0119], ["C", 0.6703, 0.6683, 0.0135], ["C", 0.8316, 0.0033, 0.0132], ["C", 0.6669, 0.1696, 0.0137], ["C", 0.8338, 0.5004, 0.0129], ["C", 0.9987, 0.8392, 0.0136], ["C", 0.0018, 0.3384, 0.0127], ["Si", 0.1654, 0.6665, 0.0548], ["Si", 0.3325, 0.0008, 0.0547], ["Si", 0.1664, 0.1672, 0.0536], ["Si", 0.3338, 0.5009, 0.0539], ["Si", 0.5001, 0.834, 0.055], ["Si", 0.5001, 0.3346, 0.0535], ["Si", 0.6675, 0.6662, 0.0543], ["Si", 0.8334, 0.0008, 0.0541], ["Si", 0.6671, 0.1675, 0.0543], ["Si", 0.8335, 0.4998, 0.0538], ["Si", 0.9997, 0.8345, 0.0542], ["Si", 0.0004, 0.3346, 0.0537], ["C", 0.1667, 0.5, 0.0676], ["C", 0.3333, 0.8333, 0.0676], ["C", 0.1667, 1.0, 0.0676], ["C", 0.3333, 0.3333, 0.0676], ["C", 0.5, 0.6667, 0.0676], ["C", 0.5, 0.1667, 0.0676], ["C", 0.6667, 0.5, 0.0676], ["C", 0.8333, 0.8333, 0.0676], ["C", 0.6667, 1.0, 0.0676], ["C", 0.8333, 0.3333, 0.0676], ["C", 0.0, 0.6667, 0.0676], ["C", 0.0, 0.1667, 0.0676], ["Si", 0.1667, 0.5, 0.1084], ["Si", 0.3333, 0.8333, 0.1084], ["Si", 0.1667, 1.0, 0.1084], ["Si", 0.3333, 0.3333, 0.1084], ["Si", 0.5, 0.6667, 0.1084], ["Si", 0.5, 0.1667, 0.1084], ["Si", 0.6667, 0.5, 0.1084], ["Si", 0.8333, 0.8333, 0.1084], ["Si", 0.6667, 1.0, 0.1084], ["Si", 0.8333, 0.3333, 0.1084], ["Si", 0.0, 0.6667, 0.1084], ["Si", 0.0, 0.1667, 0.1084], ["C", 0.1667, 0.6667, 0.1219], ["C", 0.3333, 0.0, 0.1219], ["C", 0.1667, 0.1667, 0.1219], ["C", 0.3333, 0.5, 0.1219], ["C", 0.5, 0.8333, 0.1219], ["C", 0.5, 0.3333, 0.1219], ["C", 0.6667, 0.6667, 0.1219], ["C", 0.8333, 0.0, 0.1219], ["C", 0.6667, 0.1667, 0.1219], ["C", 0.8333, 0.5, 0.1219], ["C", 0.0, 0.8333, 0.1219], ["C", 0.0, 0.3333, 0.1219], ["Si", 0.1667, 0.6667, 0.1626], ["Si", 0.3333, 0.0, 0.1626], ["Si", 0.1667, 0.1667, 0.1626], ["Si", 0.3333, 0.5, 0.1626], ["Si", 0.5, 0.8333, 0.1626], ["Si", 0.5, 0.3333, 0.1626], ["Si", 0.6667, 0.6667, 0.1626], ["Si", 0.8333, 0.0, 0.1626], ["Si", 0.6667, 0.1667, 0.1626], ["Si", 0.8333, 0.5, 0.1626], ["Si", 0.0, 0.8333, 0.1626], ["Si", 0.0, 0.3333, 0.1626], ["C", 1.0, 0.5, 0.176], ["C", 0.1667, 0.8333, 0.176], ["C", 0.0, 0.0, 0.176], ["C", 0.1667, 0.3333, 0.176], ["C", 0.3333, 0.6667, 0.176], ["C", 0.3333, 0.1667, 0.176], ["C", 0.5, 0.5, 0.176], ["C", 0.6667, 0.8333, 0.176], ["C", 0.5, 1.0, 0.176], ["C", 0.6667, 0.3333, 0.176], ["C", 0.8333, 0.6667, 0.176], ["C", 0.8333, 0.1667, 0.176], ["Si", 1.0, 0.5, 0.2167], ["Si", 0.1667, 0.8333, 0.2167], ["Si", 0.0, 0.0, 0.2167], ["Si", 0.1667, 0.3333, 0.2167], ["Si", 0.3333, 0.6667, 0.2167], ["Si", 0.3333, 0.1667, 0.2167], ["Si", 0.5, 0.5, 0.2167], ["Si", 0.6667, 0.8333, 0.2167], ["Si", 0.5, 1.0, 0.2167], ["Si", 0.6667, 0.3333, 0.2167], ["Si", 0.8333, 0.6667, 0.2167], ["Si", 0.8333, 0.1667, 0.2167], ["C", 0.1667, 0.6667, 0.2303], ["C", 0.3333, 0.0, 0.2303], ["C", 0.1667, 0.1667, 0.2303], ["C", 0.3333, 0.5, 0.2303], ["C", 0.5, 0.8333, 0.2303], ["C", 0.5, 0.3333, 0.2303], ["C", 0.6667, 0.6667, 0.2303], ["C", 0.8333, 0.0, 0.2303], ["C", 0.6667, 0.1667, 0.2303], ["C", 0.8333, 0.5, 0.2303], ["C", 0.0, 0.8333, 0.2303], ["C", 0.0, 0.3333, 0.2303], ["H", 0.1667, 0.6667, 0.2533], ["H", 0.3333, 0.0, 0.2533], ["H", 0.1667, 0.1667, 0.2533], ["H", 0.3333, 0.5, 0.2533], ["H", 0.5, 0.8333, 0.2533], ["H", 0.5, 0.3333, 0.2533], ["H", 0.6667, 0.6667, 0.2533], ["H", 0.8333, 0.0, 0.2533], ["H", 0.6667, 0.1667, 0.2533], ["H", 0.8333, 0.5, 0.2533], ["H", 0.0, 0.8333, 0.2533], ["H", 0.0, 0.3333, 0.2533], ["O", 0.4221, 0.6574, 0.8401], ["Si", 0.3723, 0.3926, 0.6967], ["Mg", 0.6736, 0.1815, 0.6501], ["O", 0.0143, 0.4848, 0.6247], ["Mg", 0.0039, 0.8282, 0.645], ["Mg", 0.8386, 0.6974, 0.892], ["O", 0.3313, 0.4953, 0.7617], ["N", 0.9956, 0.8174, 0.6899], ["O", 0.7653, 0.1967, 0.8132], ["Mg", 0.4938, 0.1791, 0.9418], ["Si", 0.351, 0.4872, 0.8363], ["O", 0.3175, 0.0535, 0.8687], ["O", 0.6621, 0.8203, 0.9665], ["O", 0.5123, 0.0149, 0.6275], ["O", 0.2864, 0.3941, 0.8665], ["N", 0.6708, 0.9828, 0.7324], ["O", 0.2156, 0.4593, 0.8139], ["Si", 0.6863, 0.6968, 0.6382], ["O", 0.3256, 0.7013, 0.9667], ["Mg", 0.0107, 0.8013, 0.8262], ["Mg", 0.3437, 0.2369, 0.8835], ["O", 0.2098, 0.7056, 0.8644], ["Si", 0.0526, 0.1103, 0.7828], ["Mg", 0.2254, 0.554, 0.7123], ["O", 0.3301, 0.1679, 0.9637], ["N", 0.1161, 0.7893, 0.7405], ["N", 0.8392, 0.1806, 0.6263], ["Si", 0.3974, 0.2704, 0.8025], ["Si", 0.5041, 0.8579, 0.911], ["N", 0.3975, 0.1228, 0.8117], ["Si", 0.1619, 0.8238, 0.7042], ["N", 0.7791, 0.8051, 0.7254], ["O", 0.7074, 0.4161, 0.8124], ["N", 0.7028, 0.5174, 0.8668], ["Mg", 0.8046, 0.9976, 0.9456], ["N", 0.088, 0.5128, 0.7656], ["Si", 0.0076, 0.674, 0.9491], ["O", 0.009, 0.6864, 0.9137], ["O", 0.4686, 0.9929, 0.9673], ["O", 0.7277, 0.724, 0.921], ["Mg", 0.5161, 0.3582, 0.6428], ["O", 0.1396, 0.3312, 0.6235], ["Si", 0.0485, 0.2403, 0.692], ["Si", 0.44, 0.0807, 0.8439], ["Mg", 0.9931, 0.3094, 0.8235], ["O", 0.169, 0.2079, 0.9053], ["O", 0.521, 0.5377, 0.9628], ["Mg", 0.8324, 0.3358, 0.9424], ["O", 0.5302, 0.5445, 0.6266], ["O", 0.4152, 0.5654, 0.7027], ["N", 0.2141, 0.3086, 0.6783], ["O", 0.0001, 0.2421, 0.7825], ["O", 0.9864, 0.3332, 0.6719], ["O", 0.0671, 0.3253, 0.7243], ["N", 0.8182, 0.6705, 0.6268], ["Si", 0.782, 0.9338, 0.7478], ["Si", 0.345, 0.3482, 0.7578], ["O", 0.9132, 0.4152, 0.8456], ["Mg", 0.9499, 0.0053, 0.8548], ["O", 0.5157, 0.2928, 0.9064], ["O", 0.3461, 0.7302, 0.7847], ["O", 0.7632, 0.6868, 0.8174], ["O", 0.8674, 0.6726, 0.9648], ["Mg", 0.6366, 0.9868, 0.8172], ["Mg", 0.2, 0.5184, 0.9411], ["O", 0.7487, 0.914, 0.8372], ["N", 0.4666, 0.4278, 0.8259], ["O", 0.1804, 0.3522, 0.9638], ["Mg", 0.8951, 0.7038, 0.7289], ["Si", 0.0441, 0.6573, 0.7656], ["N", 0.0105, 0.5197, 0.9604], ["Si", 0.9872, 0.3343, 0.7541], ["O", 0.5052, 0.8368, 0.8773], ["Mg", 0.1665, 0.1772, 0.9468], ["O", 0.1033, 0.4238, 0.9028], ["Mg", 0.4371, 0.179, 0.7101], ["N", 0.3457, 0.1752, 0.6288], ["Mg", 0.8338, 0.0038, 0.646], ["Mg", 0.3103, 0.8893, 0.7943], ["O", 0.295, 0.987, 0.6923], ["Mg", 0.6863, 0.3661, 0.7656], ["Si", 0.6573, 0.3563, 0.8849], ["O", 0.6526, 0.1659, 0.6919], ["O", 0.5055, 0.3776, 0.6826], ["Si", 0.9926, 0.3276, 0.6373], ["N", 0.0012, 0.002, 0.6276], ["O", 0.6682, 0.8296, 0.6227], ["O", 0.6634, 0.317, 0.9641], ["O", 0.6708, 0.3339, 0.6262], ["N", 0.4341, 0.9232, 0.8321], ["N", 0.3525, 0.8732, 0.9179], ["N", 0.9293, 0.0611, 0.6872], ["Mg", 0.5849, 0.7583, 0.7067], ["O", 0.9893, 0.0168, 0.9634], ["O", 0.8654, 0.5659, 0.7595], ["Si", 0.1301, 0.3091, 0.8849], ["O", 0.6579, 0.9854, 0.9209], ["Si", 0.8883, 0.8901, 0.6955], ["O", 0.497, 0.3706, 0.7742], ["O", 0.0153, 0.2121, 0.86], ["O", 0.9939, 0.8497, 0.8667], ["O", 0.7171, 0.8725, 0.7816], ["Si", 0.2529, 0.5611, 0.7824], ["Si", 0.3242, 0.8494, 0.9526], ["N", 0.6093, 0.2246, 0.8574], ["N", 0.191, 0.692, 0.6909], ["Si", 0.5967, 0.6835, 0.942], ["O", 0.8001, 0.3841, 0.9033], ["N", 0.9838, 0.976, 0.8088], ["O", 0.093, 0.7387, 0.7973], ["N", 0.236, 0.2245, 0.7843], ["O", 0.7203, 0.7785, 0.6704], ["O", 0.8216, 0.2795, 0.7448], ["O", 0.9612, 0.0377, 0.7532], ["Si", 0.7986, 0.8558, 0.8099], ["Mg", 0.0012, 0.5175, 0.883], ["Si", 0.7494, 0.312, 0.8331], ["Si", 0.6576, 0.5184, 0.832], ["Mg", 0.1867, 0.8551, 0.8877], ["Mg", 0.1488, 0.6532, 0.6505], ["O", 0.5616, 0.1814, 0.7421], ["O", 0.4673, 0.6929, 0.9247], ["Si", 0.3785, 0.7748, 0.8535], ["Si", 0.673, 0.1397, 0.7259], ["Mg", 0.3348, 0.9928, 0.6487], ["N", 0.1727, 0.82, 0.6277], ["Mg", 0.1746, 0.1753, 0.645], ["N", 0.3389, 0.2885, 0.726], ["N", 0.1613, 0.8263, 0.964], ["O", 0.8373, 0.1773, 0.9644]]}, "structure_after_r2scan": {"lattice_angstrom": [[9.228, 5.328, 0.0], [-9.228, 5.328, 0.0], [0.0, 0.0, 46.472]], "sites_fractional": [["Si", 0.9983, 0.494, 0.5886], ["Si", 0.1667, 0.832, 0.5916], ["Si", 0.0005, 0.9984, 0.5915], ["Si", 0.1605, 0.3274, 0.5881], ["Si", 0.3325, 0.6671, 0.5828], ["Si", 0.3341, 0.164, 0.5926], ["Si", 0.5067, 0.5057, 0.5898], ["Si", 0.6683, 0.8329, 0.5874], ["Si", 0.4988, 0.0028, 0.5919], ["Si", 0.6688, 0.3317, 0.5912], ["Si", 0.8349, 0.6668, 0.5902], ["Si", 0.8286, 0.1621, 0.5893], ["C", 0.1642, 0.6628, 0.5761], ["C", 0.3333, 0.9983, 0.5768], ["C", 0.1682, 0.1663, 0.5764], ["C", 0.3336, 0.4984, 0.5777], ["C", 0.5, 0.8348, 0.5768], ["C", 0.5023, 0.336, 0.5777], ["C", 0.6673, 0.6668, 0.5749], ["C", 0.8326, 0.999, 0.5757], ["C", 0.6645, 0.1649, 0.5763], ["C", 0.8347, 0.4987, 0.5769], ["C", 0.001, 0.8321, 0.5762], ["C", 0.997, 0.3299, 0.5749], ["Si", 0.1656, 0.6664, 0.5348], ["Si", 0.3332, 0.0004, 0.5365], ["Si", 0.1666, 0.1655, 0.5361], ["Si", 0.3335, 0.499, 0.5349], ["Si", 0.5001, 0.8347, 0.5349], ["Si", 0.5007, 0.3337, 0.5365], ["Si", 0.6677, 0.6665, 0.535], ["Si", 0.8339, 0.9999, 0.5355], ["Si", 0.6656, 0.1664, 0.5359], ["Si", 0.8334, 0.4995, 0.536], ["Si", 0.0005, 0.8338, 0.5362], ["Si", 0.9983, 0.3317, 0.5349], ["C", 0.1667, 0.5, 0.5221], ["C", 0.3333, 0.8333, 0.5221], ["C", 0.1667, 1.0, 0.5221], ["C", 0.3333, 0.3333, 0.5221], ["C", 0.5, 0.6667, 0.5221], ["C", 0.5, 0.1667, 0.5221], ["C", 0.6667, 0.5, 0.5221], ["C", 0.8333, 0.8333, 0.5221], ["C", 0.6667, 1.0, 0.5221], ["C", 0.8333, 0.3333, 0.5221], ["C", 0.0, 0.6667, 0.5221], ["C", 0.0, 0.1667, 0.5221], ["Si", 0.1667, 0.5, 0.4813], ["Si", 0.3333, 0.8333, 0.4813], ["Si", 0.1667, 1.0, 0.4813], ["Si", 0.3333, 0.3333, 0.4813], ["Si", 0.5, 0.6667, 0.4813], ["Si", 0.5, 0.1667, 0.4813], ["Si", 0.6667, 0.5, 0.4813], ["Si", 0.8333, 0.8333, 0.4813], ["Si", 0.6667, 1.0, 0.4813], ["Si", 0.8333, 0.3333, 0.4813], ["Si", 0.0, 0.6667, 0.4813], ["Si", 0.0, 0.1667, 0.4813], ["C", 0.1667, 0.6667, 0.4678], ["C", 0.3333, 0.0, 0.4678], ["C", 0.1667, 0.1667, 0.4678], ["C", 0.3333, 0.5, 0.4678], ["C", 0.5, 0.8333, 0.4678], ["C", 0.5, 0.3333, 0.4678], ["C", 0.6667, 0.6667, 0.4678], ["C", 0.8333, 0.0, 0.4678], ["C", 0.6667, 0.1667, 0.4678], ["C", 0.8333, 0.5, 0.4678], ["C", 0.0, 0.8333, 0.4678], ["C", 0.0, 0.3333, 0.4678], ["Si", 0.1667, 0.6667, 0.4271], ["Si", 0.3333, 0.0, 0.4271], ["Si", 0.1667, 0.1667, 0.4271], ["Si", 0.3333, 0.5, 0.4271], ["Si", 0.5, 0.8333, 0.4271], ["Si", 0.5, 0.3333, 0.4271], ["Si", 0.6667, 0.6667, 0.4271], ["Si", 0.8333, 0.0, 0.4271], ["Si", 0.6667, 0.1667, 0.4271], ["Si", 0.8333, 0.5, 0.4271], ["Si", 0.0, 0.8333, 0.4271], ["Si", 0.0, 0.3333, 0.4271], ["C", 1.0, 0.5, 0.4137], ["C", 0.1667, 0.8333, 0.4137], ["C", 0.0, 0.0, 0.4137], ["C", 0.1667, 0.3333, 0.4137], ["C", 0.3333, 0.6667, 0.4137], ["C", 0.3333, 0.1667, 0.4137], ["C", 0.5, 0.5, 0.4137], ["C", 0.6667, 0.8333, 0.4137], ["C", 0.5, 1.0, 0.4137], ["C", 0.6667, 0.3333, 0.4137], ["C", 0.8333, 0.6667, 0.4137], ["C", 0.8333, 0.1667, 0.4137], ["Si", 1.0, 0.5, 0.373], ["Si", 0.1667, 0.8333, 0.373], ["Si", 0.0, 0.0, 0.373], ["Si", 0.1667, 0.3333, 0.373], ["Si", 0.3333, 0.6667, 0.373], ["Si", 0.3333, 0.1667, 0.373], ["Si", 0.5, 0.5, 0.373], ["Si", 0.6667, 0.8333, 0.373], ["Si", 0.5, 1.0, 0.373], ["Si", 0.6667, 0.3333, 0.373], ["Si", 0.8333, 0.6667, 0.373], ["Si", 0.8333, 0.1667, 0.373], ["C", 0.1667, 0.6667, 0.3594], ["C", 0.3333, 0.0, 0.3594], ["C", 0.1667, 0.1667, 0.3594], ["C", 0.3333, 0.5, 0.3594], ["C", 0.5, 0.8333, 0.3594], ["C", 0.5, 0.3333, 0.3594], ["C", 0.6667, 0.6667, 0.3594], ["C", 0.8333, 0.0, 0.3594], ["C", 0.6667, 0.1667, 0.3594], ["C", 0.8333, 0.5, 0.3594], ["C", 0.0, 0.8333, 0.3594], ["C", 0.0, 0.3333, 0.3594], ["H", 0.1667, 0.6667, 0.3364], ["H", 0.3333, 0.0, 0.3364], ["H", 0.1667, 0.1667, 0.3364], ["H", 0.3333, 0.5, 0.3364], ["H", 0.5, 0.8333, 0.3364], ["H", 0.5, 0.3333, 0.3364], ["H", 0.6667, 0.6667, 0.3364], ["H", 0.8333, 0.0, 0.3364], ["H", 0.6667, 0.1667, 0.3364], ["H", 0.8333, 0.5, 0.3364], ["H", 0.0, 0.8333, 0.3364], ["H", 0.0, 0.3333, 0.3364], ["Si", 0.0025, 0.5015, 0.9986], ["Si", 0.1633, 0.8342, 0.0012], ["Si", 0.9963, 0.0013, 0.9988], ["Si", 0.1688, 0.3375, 0.999], ["Si", 0.3312, 0.6715, 0.0023], ["Si", 0.3323, 0.1672, 0.9996], ["Si", 0.5045, 0.5045, 0.999], ["Si", 0.6652, 0.8288, 0.0017], ["Si", 0.4974, 0.001, 0.0022], ["Si", 0.6669, 0.3326, 0.9993], ["Si", 0.8391, 0.6664, 0.0001], ["Si", 0.833, 0.1679, 0.9993], ["C", 0.164, 0.6673, 0.0149], ["C", 0.3311, 0.0012, 0.0144], ["C", 0.1657, 0.1681, 0.0125], ["C", 0.3361, 0.5042, 0.0126], ["C", 0.5011, 0.8349, 0.0143], ["C", 0.5001, 0.3353, 0.0123], ["C", 0.6705, 0.6655, 0.0137], ["C", 0.8306, 0.9996, 0.0131], ["C", 0.6661, 0.1665, 0.0136], ["C", 0.8339, 0.4983, 0.0132], ["C", 0.9991, 0.8368, 0.0136], ["C", 0.001, 0.3346, 0.0127], ["Si", 0.1653, 0.6661, 0.0547], ["Si", 0.3324, 0.0002, 0.0545], ["Si", 0.1662, 0.1667, 0.0536], ["Si", 0.3337, 0.5004, 0.0538], ["Si", 0.5004, 0.8338, 0.0547], ["Si", 0.5001, 0.3339, 0.0536], ["Si", 0.6677, 0.6659, 0.0543], ["Si", 0.833, 0.0001, 0.054], ["Si", 0.6667, 0.1667, 0.0541], ["Si", 0.8335, 0.4993, 0.0538], ["Si", 0.9998, 0.8342, 0.0541], ["Si", 0.0001, 0.3338, 0.0536], ["C", 0.1667, 0.5, 0.0676], ["C", 0.3333, 0.8333, 0.0676], ["C", 0.1667, 1.0, 0.0676], ["C", 0.3333, 0.3333, 0.0676], ["C", 0.5, 0.6667, 0.0676], ["C", 0.5, 0.1667, 0.0676], ["C", 0.6667, 0.5, 0.0676], ["C", 0.8333, 0.8333, 0.0676], ["C", 0.6667, 1.0, 0.0676], ["C", 0.8333, 0.3333, 0.0676], ["C", 0.0, 0.6667, 0.0676], ["C", 0.0, 0.1667, 0.0676], ["Si", 0.1667, 0.5, 0.1084], ["Si", 0.3333, 0.8333, 0.1084], ["Si", 0.1667, 1.0, 0.1084], ["Si", 0.3333, 0.3333, 0.1084], ["Si", 0.5, 0.6667, 0.1084], ["Si", 0.5, 0.1667, 0.1084], ["Si", 0.6667, 0.5, 0.1084], ["Si", 0.8333, 0.8333, 0.1084], ["Si", 0.6667, 1.0, 0.1084], ["Si", 0.8333, 0.3333, 0.1084], ["Si", 0.0, 0.6667, 0.1084], ["Si", 0.0, 0.1667, 0.1084], ["C", 0.1667, 0.6667, 0.1219], ["C", 0.3333, 0.0, 0.1219], ["C", 0.1667, 0.1667, 0.1219], ["C", 0.3333, 0.5, 0.1219], ["C", 0.5, 0.8333, 0.1219], ["C", 0.5, 0.3333, 0.1219], ["C", 0.6667, 0.6667, 0.1219], ["C", 0.8333, 0.0, 0.1219], ["C", 0.6667, 0.1667, 0.1219], ["C", 0.8333, 0.5, 0.1219], ["C", 0.0, 0.8333, 0.1219], ["C", 0.0, 0.3333, 0.1219], ["Si", 0.1667, 0.6667, 0.1626], ["Si", 0.3333, 0.0, 0.1626], ["Si", 0.1667, 0.1667, 0.1626], ["Si", 0.3333, 0.5, 0.1626], ["Si", 0.5, 0.8333, 0.1626], ["Si", 0.5, 0.3333, 0.1626], ["Si", 0.6667, 0.6667, 0.1626], ["Si", 0.8333, 0.0, 0.1626], ["Si", 0.6667, 0.1667, 0.1626], ["Si", 0.8333, 0.5, 0.1626], ["Si", 0.0, 0.8333, 0.1626], ["Si", 0.0, 0.3333, 0.1626], ["C", 1.0, 0.5, 0.176], ["C", 0.1667, 0.8333, 0.176], ["C", 0.0, 0.0, 0.176], ["C", 0.1667, 0.3333, 0.176], ["C", 0.3333, 0.6667, 0.176], ["C", 0.3333, 0.1667, 0.176], ["C", 0.5, 0.5, 0.176], ["C", 0.6667, 0.8333, 0.176], ["C", 0.5, 1.0, 0.176], ["C", 0.6667, 0.3333, 0.176], ["C", 0.8333, 0.6667, 0.176], ["C", 0.8333, 0.1667, 0.176], ["Si", 1.0, 0.5, 0.2167], ["Si", 0.1667, 0.8333, 0.2167], ["Si", 0.0, 0.0, 0.2167], ["Si", 0.1667, 0.3333, 0.2167], ["Si", 0.3333, 0.6667, 0.2167], ["Si", 0.3333, 0.1667, 0.2167], ["Si", 0.5, 0.5, 0.2167], ["Si", 0.6667, 0.8333, 0.2167], ["Si", 0.5, 1.0, 0.2167], ["Si", 0.6667, 0.3333, 0.2167], ["Si", 0.8333, 0.6667, 0.2167], ["Si", 0.8333, 0.1667, 0.2167], ["C", 0.1667, 0.6667, 0.2303], ["C", 0.3333, 0.0, 0.2303], ["C", 0.1667, 0.1667, 0.2303], ["C", 0.3333, 0.5, 0.2303], ["C", 0.5, 0.8333, 0.2303], ["C", 0.5, 0.3333, 0.2303], ["C", 0.6667, 0.6667, 0.2303], ["C", 0.8333, 0.0, 0.2303], ["C", 0.6667, 0.1667, 0.2303], ["C", 0.8333, 0.5, 0.2303], ["C", 0.0, 0.8333, 0.2303], ["C", 0.0, 0.3333, 0.2303], ["H", 0.1667, 0.6667, 0.2533], ["H", 0.3333, 0.0, 0.2533], ["H", 0.1667, 0.1667, 0.2533], ["H", 0.3333, 0.5, 0.2533], ["H", 0.5, 0.8333, 0.2533], ["H", 0.5, 0.3333, 0.2533], ["H", 0.6667, 0.6667, 0.2533], ["H", 0.8333, 0.0, 0.2533], ["H", 0.6667, 0.1667, 0.2533], ["H", 0.8333, 0.5, 0.2533], ["H", 0.0, 0.8333, 0.2533], ["H", 0.0, 0.3333, 0.2533], ["O", 0.4158, 0.6266, 0.8399], ["Si", 0.3719, 0.3647, 0.6977], ["Mg", 0.6674, 0.1686, 0.6502], ["O", 0.0056, 0.4723, 0.6251], ["Mg", 0.003, 0.833, 0.6442], ["Mg", 0.8319, 0.6727, 0.8919], ["O", 0.326, 0.462, 0.7626], ["N", 0.9902, 0.7875, 0.6885], ["O", 0.7597, 0.1662, 0.8131], ["Mg", 0.4957, 0.1784, 0.9432], ["Si", 0.3467, 0.4569, 0.8359], ["O", 0.3129, 0.028, 0.8684], ["O", 0.663, 0.8112, 0.9662], ["O", 0.5074, 0.0058, 0.627], ["O", 0.282, 0.365, 0.8663], ["N", 0.668, 0.9509, 0.7319], ["O", 0.2097, 0.4257, 0.814], ["Si", 0.6853, 0.6887, 0.6382], ["O", 0.326, 0.6959, 0.9671], ["Mg", 0.0024, 0.7684, 0.8258], ["Mg", 0.3403, 0.2111, 0.8833], ["O", 0.2026, 0.6743, 0.8647], ["Si", 0.0475, 0.0781, 0.7829], ["Mg", 0.2215, 0.5076, 0.698], ["O", 0.3304, 0.1647, 0.9642], ["N", 0.1082, 0.7515, 0.7394], ["N", 0.8357, 0.1716, 0.6265], ["Si", 0.3939, 0.2396, 0.8024], ["Si", 0.4977, 0.8342, 0.9107], ["N", 0.4002, 0.0948, 0.8114], ["Si", 0.1567, 0.7922, 0.7038], ["N", 0.7761, 0.7745, 0.7254], ["O", 0.7026, 0.3861, 0.8123], ["N", 0.7014, 0.4909, 0.8664], ["Mg", 0.8034, 0.9905, 0.9452], ["N", 0.0749, 0.4763, 0.7681], ["Si", 0.0074, 0.6674, 0.9493], ["O", 0.0048, 0.672, 0.9141], ["O", 0.4664, 0.9879, 0.9666], ["O", 0.7234, 0.7059, 0.9207], ["Mg", 0.5132, 0.3465, 0.6428], ["O", 0.1383, 0.3274, 0.6238], ["Si", 0.0434, 0.2129, 0.6932], ["Si", 0.4364, 0.0523, 0.8441], ["Mg", 0.9881, 0.2803, 0.823], ["O", 0.1648, 0.1827, 0.9055], ["O", 0.5237, 0.5274, 0.9636], ["Mg", 0.8337, 0.3312, 0.943], ["O", 0.5294, 0.5361, 0.6269], ["O", 0.423, 0.5396, 0.7022], ["N", 0.2123, 0.3024, 0.6793], ["O", 0.994, 0.2078, 0.7825], ["O", 0.9836, 0.3112, 0.6726], ["O", 0.059, 0.2936, 0.7249], ["N", 0.8191, 0.6671, 0.6265], ["Si", 0.7801, 0.9034, 0.7479], ["Si", 0.3375, 0.3156, 0.7581], ["O", 0.9091, 0.3863, 0.845], ["Mg", 0.9475, 0.9771, 0.8544], ["O", 0.5135, 0.271, 0.906], ["O", 0.3379, 0.6967, 0.7849], ["O", 0.7587, 0.6568, 0.817], ["O", 0.8688, 0.6687, 0.9652], ["Mg", 0.6319, 0.9579, 0.819], ["Mg", 0.2033, 0.5118, 0.9403], ["O", 0.7441, 0.8828, 0.8374], ["N", 0.4629, 0.3985, 0.8255], ["O", 0.1809, 0.3468, 0.9638], ["Mg", 0.8905, 0.6711, 0.7287], ["Si", 0.0372, 0.6223, 0.7654], ["N", 0.011, 0.5142, 0.9608], ["Si", 0.981, 0.3031, 0.7548], ["O", 0.4976, 0.8025, 0.8775], ["Mg", 0.1662, 0.1704, 0.9472], ["O", 0.1013, 0.3997, 0.9025], ["Mg", 0.4247, 0.1434, 0.7115], ["N", 0.3419, 0.1656, 0.6286], ["Mg", 0.8301, 0.9949, 0.6474], ["Mg", 0.3052, 0.8568, 0.7948], ["O", 0.2885, 0.9574, 0.6923], ["Mg", 0.6812, 0.3325, 0.7659], ["Si", 0.6554, 0.3312, 0.8846], ["O", 0.6545, 0.137, 0.6915], ["O", 0.4964, 0.3388, 0.6828], ["Si", 0.9886, 0.3164, 0.6379], ["N", 0.9988, 0.0025, 0.6272], ["O", 0.6652, 0.8213, 0.6231], ["O", 0.6657, 0.3165, 0.9645], ["O", 0.6691, 0.3264, 0.6262], ["N", 0.4273, 0.8924, 0.8329], ["N", 0.3456, 0.8472, 0.9175], ["N", 0.9309, 0.0349, 0.6876], ["Mg", 0.5793, 0.737, 0.709], ["O", 0.988, 0.012, 0.9636], ["O", 0.8584, 0.532, 0.7591], ["Si", 0.1262, 0.283, 0.8848], ["O", 0.6522, 0.9632, 0.92], ["Si", 0.882, 0.8594, 0.6955], ["O", 0.4911, 0.3365, 0.7736], ["O", 0.0103, 0.1841, 0.8602], ["O", 0.9899, 0.8211, 0.8663], ["O", 0.7129, 0.8411, 0.7813], ["Si", 0.2451, 0.5277, 0.7823], ["Si", 0.3226, 0.8406, 0.9523], ["N", 0.6063, 0.1971, 0.8577], ["N", 0.1859, 0.6639, 0.6885], ["Si", 0.5966, 0.6706, 0.9423], ["O", 0.7989, 0.3626, 0.9031], ["N", 0.9779, 0.945, 0.8089], ["O", 0.0865, 0.7099, 0.7966], ["N", 0.2309, 0.1907, 0.7846], ["O", 0.7199, 0.7643, 0.6706], ["O", 0.8146, 0.2455, 0.7453], ["O", 0.9588, 0.0052, 0.7531], ["Si", 0.7931, 0.8255, 0.8098], ["Mg", 0.9982, 0.4905, 0.8816], ["Si", 0.7444, 0.2823, 0.833], ["Si", 0.6533, 0.4891, 0.8317], ["Mg", 0.1802, 0.8295, 0.8872], ["Mg", 0.0994, 0.6399, 0.6515], ["O", 0.5549, 0.1464, 0.7417], ["O", 0.4613, 0.6714, 0.9257], ["Si", 0.3713, 0.7425, 0.8537], ["Si", 0.6691, 0.1079, 0.7258], ["Mg", 0.3296, 0.9783, 0.6488], ["N", 0.1651, 0.8123, 0.6272], ["Mg", 0.1749, 0.1729, 0.6446], ["N", 0.3282, 0.2551, 0.7261], ["N", 0.1612, 0.8213, 0.9636], ["O", 0.8322, 0.1683, 0.9642]]}, "definitions": "The barrier for holes is the channel's valence edge less the insulator's, and that for electrons is the insulator's conduction edge less the channel's. By our own rule, the glass's valence edge passes over one filled level for every 20 anions, which in oxides usually puts it 0.2 to 0.7 eV under the highest, and with nitrogen can put it further. Its conduction edge passes over up to as many empty levels that are spread over fewer than ten atoms.", "run_times": ["r²SCAN and HSE06 on the channel's crystal (8 atoms): 8 s on 16 vCPUs (Intel Xeon).", "melt, quench and vibrations of the glass with PET-MAD, 6 runs (129 atoms): 1,989 to 4,084 s each on 4 vCPUs (AMD EPYC).", "r²SCAN relaxation of the glass in the DFT code, 6 runs (129 atoms): 101 to 520 s each on 16 vCPUs (AMD EPYC, Intel Xeon).", "levels of the glass in the DFT code, once with HSE06 and twice with dielectric-dependent PBE0, 6 runs (129 atoms): 189 to 385 s each on 16 vCPUs (AMD EPYC, Intel Xeon).", "melt and quench of the insulator on the channel with PET-MAD, 10 runs (298 atoms): 1,140 to 3,279 s each on 16 vCPUs (AMD EPYC).", "r²SCAN relaxation of the stack in the DFT code, 10 runs (394 atoms): 217 to 723 s each on 16 vCPUs (AMD EPYC)."]}